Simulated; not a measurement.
{"material": "Fm-3m VN(100) on Pm-3m VTc(110)", "family": "joints between two conductors", "design": {"substrate": "VTc", "film": "VN", "fit": 1}, "method": "One abrupt interface between two stoichiometric slabs in vacuum, at 0 K, with the film strained to the substrate. Indices are on the axes of each space group's standard setting. Each crystal was relaxed beforehand in r²SCAN+rVV10 in VASP. The learned potential PET-MAD ranked its faces and endings, and with D3 chose the arrangement, and but for magnetic metals and some other magnets set the film's thinning and inner displacements and each slab's far face, which DFT holds as they are. r²SCAN+rVV10 in our DFT code (PAW, 480 eV, dipole correction) relaxed up to 6 Å on each side of the interface, and the same atoms of each slab alone, for up to three pairs of endings. The values are those of the pair with the highest work of separation less the cost of its two cuts, which is the potential's less what the bare slabs gain in DFT.", "check_against_measurements": {"summary": "The works were compared with published values for 30 pairs. The 6 pairs of solid elements, whose values rest on estimated surface energies, were 0.27 J/m² off (root mean square), but the 24 of a metal on a carbide, nitride or boride, mostly measured as liquid drops and then raised by 28% (the median by which the solid metals' calculated surface energies exceed their liquids' measured surface tensions), were 1.3 J/m² too high on average, and their differences hardly beat predicting none (1.15 against 1.26 J/m²). The work functions of 41 faces, nearly all of elements, were 0.31 eV off, and 0.11 eV too low on average. Works between other compounds, and the distance, are unchecked. About a fifth of the library was added after this comparison: most of its magnets, ordered alloys and semimetals, every crystal of over 24 atoms, and those with Pr, Nd or a noble gas.", "properties": {"work of separation": {"bar": "missed, with an error in a change of 1.18 J/m², against a bar of 0.45 and 1.44 for predicting no change", "least_change_taken_as_resolved": "1.45 J/m²"}, "contact potential": {"bar": "missed, with an error in a change of 0.41 eV, against a bar of 0.30 and 0.82 for predicting no change", "least_change_taken_as_resolved": "0.45 eV"}}}, "warnings": ["VN is taken to have no magnetic order, and so has no spin here, whether or not r²SCAN would give it a moment.", "Nothing tests how far the two crystals would react in time, or whether this interface could be grown. Other faces, endings or oxygen contents can give very different values."], "substrate": {"formula": "VTc", "space_group": "Pm-3m", "lattice_lengths_A": [3.003, 3.003, 3.003], "face": "(110)", "cells_in_the_ending": 1, "outer_planes_before_relaxing": "VTc, VTc at 2.1 Å", "on_the_relaxed_bare_face": "each element's outermost atom lies at a depth of 0.0 Å for Tc and 0.0 Å for V", "bare_work_function_eV": 4.85}, "film": {"formula": "VN", "space_group": "Fm-3m", "lattice_lengths_A": [4.099, 4.099, 4.099], "face": "(100)", "cells_in_the_ending": 1, "outer_planes_before_relaxing": "VN, VN at 2.0 Å", "on_the_relaxed_bare_face": "each element's outermost atom lies at a depth of 0.0 Å for N and 0.3 Å for V", "note": "The lattice lengths are the unstrained crystal's, and the bare levels the strained film's.", "bare_work_function_eV": 3.66}, "fit": "3 cells of VN(100) on 2 of VTc(110), with [011] along [001], in 25.5 Å² and 60 atoms; the film is strained by +3.6% and −2.3% in the plane and −0.2% along its normal", "values": {"work_of_separation_J_per_m2": 3.17, "shortest_distance_across_A": 2.07, "contact_potential_eV": -1.19}, "standard_errors": {}, "definitions": {"work_of_separation_J_per_m2": "The energy to part the interface into two relaxed slabs, with the film still strained.", "shortest_distance_across_A": "The shortest distance between an atom of the substrate and one of the film.", "contact_potential_eV": "The film's work function less the substrate's, on the bare faces that join."}, "search": ["the learned potential PET-MAD, with D3's dispersion, relaxed 32 placings, and has a work of separation of 3.50 J/m² for this one", "VTc ends, before relaxing and in one cell of its face, in VTc, VTc at 2.1 Å", "VN ends, before relaxing and in one cell of its face, in VN, VN at 2.0 Å"], "other_endings": [], "bonding": "shortest distance across 2.07 Å (N–Tc, the film's atom first); contacts within 1.17 times their covalent radii and 0.7 Å of both atoms' shortest: N–Tc 11.8 per nm² at 2.07–2.27 Å, N–V 15.7 per nm² at 2.29–2.40 Å, V–V 15.7 per nm² at 2.42–2.97 Å, V–Tc 7.8 per nm² at 2.64–2.67 Å", "structure": {"cell_A": [[3.003, 0.0, 0.0], [0.0, 8.494, 0.0], [0.0, 0.0, 35.84]], "symbols": "V Tc V Tc V Tc V Tc V Tc V Tc V Tc V Tc V Tc V Tc V Tc V Tc V N V N V N V N V N V N V N V N V N V N V N V N V N V N V N V N V N V N", "substrate_atoms": 24, "positions_from_the_learned_potential_A": [[0.01, 2.12, 6.54], [1.51, 8.49, 6.57], [0.0, 8.49, 8.57], [1.5, 2.12, 8.6], [3.0, 2.12, 10.7], [1.5, 8.49, 10.69], [3.0, 8.48, 12.78], [1.5, 2.12, 12.79], [0.0, 2.12, 14.84], [1.5, 8.49, 14.89], [2.98, 0.08, 16.97], [1.5, 2.13, 16.94], [0.01, 6.37, 6.54], [1.51, 4.24, 6.57], [0.0, 4.24, 8.57], [1.5, 6.37, 8.6], [3.0, 6.37, 10.7], [1.5, 4.25, 10.69], [3.0, 4.26, 12.78], [1.5, 6.37, 12.79], [3.0, 6.37, 14.92], [1.5, 4.26, 14.89], [2.98, 4.17, 16.97], [1.51, 6.37, 17.05], [1.8, 0.7, 29.06], [0.31, 7.78, 29.3], [0.31, 2.12, 27.26], [1.82, 0.7, 27.16], [1.81, 0.7, 25.13], [0.31, 2.12, 25.13], [0.02, 2.12, 23.21], [1.57, 0.73, 23.05], [1.61, 0.72, 20.9], [0.1, 2.12, 21.06], [0.0, 2.12, 19.1], [1.54, 0.67, 18.65], [1.8, 6.37, 29.06], [0.31, 4.95, 29.3], [0.31, 7.78, 27.26], [1.82, 6.36, 27.16], [1.81, 6.37, 25.13], [0.31, 7.78, 25.13], [3.0, 7.85, 23.2], [1.58, 6.37, 23.15], [1.69, 6.35, 21.19], [0.12, 7.8, 21.15], [0.02, 7.71, 19.2], [1.53, 6.37, 19.13], [1.8, 3.53, 29.06], [0.31, 2.12, 29.3], [0.31, 4.95, 27.26], [1.82, 3.53, 27.16], [1.81, 3.53, 25.13], [0.31, 4.95, 25.13], [3.0, 4.89, 23.2], [1.57, 3.52, 23.05], [1.61, 3.52, 20.9], [0.13, 4.93, 21.15], [0.02, 5.04, 19.19], [1.54, 3.58, 18.65]], "relaxed_positions_A": [[0.01, 2.12, 6.54], [1.51, 8.49, 6.57], [0.0, 8.49, 8.57], [1.5, 2.12, 8.6], [3.0, 2.12, 10.7], [1.5, 8.49, 10.69], [3.0, 8.48, 12.81], [1.5, 2.12, 12.8], [0.0, 2.12, 14.86], [1.5, 8.48, 14.92], [2.97, 0.1, 16.99], [1.5, 2.12, 16.97], [0.01, 6.37, 6.54], [1.51, 4.24, 6.57], [0.0, 4.24, 8.57], [1.5, 6.37, 8.6], [3.0, 6.37, 10.7], [1.5, 4.25, 10.69], [3.0, 4.26, 12.81], [1.5, 6.37, 12.81], [3.0, 6.37, 14.96], [1.5, 4.25, 14.92], [2.97, 4.15, 16.99], [1.52, 6.37, 17.14], [1.75, 0.71, 29.13], [0.26, 7.79, 29.37], [0.26, 2.12, 27.33], [1.76, 0.71, 27.23], [1.76, 0.71, 25.21], [0.25, 2.12, 25.21], [-0.02, 2.12, 23.27], [1.54, 0.72, 23.11], [1.63, 0.71, 21.03], [0.12, 2.12, 21.12], [0.02, 2.12, 19.15], [1.55, 0.66, 18.7], [1.75, 6.37, 29.13], [0.26, 4.96, 29.37], [0.26, 7.78, 27.33], [1.76, 6.37, 27.23], [1.76, 6.37, 25.21], [0.25, 7.79, 25.21], [2.96, 7.83, 23.24], [1.54, 6.37, 23.23], [1.69, 6.36, 21.27], [0.13, 7.8, 21.21], [0.06, 7.72, 19.24], [1.57, 6.37, 19.21], [1.75, 3.54, 29.13], [0.26, 2.13, 29.37], [0.26, 4.95, 27.33], [1.76, 3.54, 27.23], [1.76, 3.54, 25.21], [0.25, 4.95, 25.21], [2.96, 4.91, 23.24], [1.54, 3.52, 23.11], [1.64, 3.53, 21.03], [0.13, 4.93, 21.21], [0.06, 5.02, 19.25], [1.56, 3.58, 18.71]], "largest_force_eV_per_A": 0.076}, "run_times": ["structure search with the learned potential PET-MAD and D3 (60 atoms): 93 s on 16 vCPUs (AMD EPYC).", "r²SCAN+rVV10 relaxation of a slab in our DFT code, 3 runs (24 to 60 atoms): 41 to 143 s each on 16 vCPUs (Intel Xeon).", "r²SCAN+rVV10 single point of a slab in our DFT code, 3 runs (24 to 60 atoms): 46 to 120 s each on 16 vCPUs (Intel Xeon)."]}